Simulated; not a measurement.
{"formula": "C6H9ClN4O5", "space_group": "P-1", "property": "orbital make-up of the electronic states", "method": {"name": "r²SCAN+rVV10, with Löwdin's projections of the states", "program": "our DFT code", "known_error": "In our tests on 61 crystals, our DFT code and VASP agreed within 0.05 eV on a centre and 1 point on a share nine times in ten, but another choice of orbitals often changes a share by 10 to 60% of itself, and typically moves a centre by 0.1 eV, or by 0.3 for an early metal's d and 0.7 for a metal's p."}, "notes": ["Our DFT code projects the states on free atoms' orbitals, made orthogonal by Löwdin's method, and our own script averages over energy, so counts and shares are approximate.", "A shell's centre is the mean energy of the middle 80% of its filled states, over all its element's atoms, and its marks are the means around their 10% and 90% points. Its count includes its share of the bonds, so a formally empty shell has one too.", "Energies are from the valence-band top, and states are counted down to −12 eV. A shell may have gaps between its marks, so its centre is a mean and needn't be a level. Weight in a distant band can pull a mark far out, and the centre too.", "The shares of the highest filled and the lowest empty state are means over any states that are degenerate with them. Those within 0.3 eV can differ, since a flatter band nearby can outweigh that state.", "The rest of the states lies in shells that aren't named, such as most elements' outer s, or in no orbital, as between the atoms.", "The remaining notes are on the crystal's structure and ground state.", "In a crystal of molecules, the gap in r²SCAN+rVV10 was typically 35 to 45% narrower than by G₀W₀ in our tests."], "caution": "Some of these results are doubtful; see the notes after them.", "structure": {"cell": {"a": 7.946, "b": 7.418, "c": 9.053, "alpha": 76.61, "beta": 73.7, "gamma": 67.2}, "sites": [["C", "2i", -0.0232, 0.2517, 0.0207], ["C", "2i", 0.0774, 0.2492, 0.868], ["C", "2i", 0.0946, 0.0941, 0.106], ["C", "2i", 0.2066, 0.6099, 0.9247], ["C", "2i", 0.3001, 0.4339, 0.0098], ["C", "2i", 0.3267, 0.616, 0.7792], ["H", "2i", 0.044, 0.3416, 0.7617], ["H", "2i", 0.0702, 0.041, 0.2288], ["H", "2i", 0.1174, 0.6815, 0.4727], ["H", "2i", 0.2591, 0.3679, 0.1268], ["H", "2i", 0.316, 0.7251, 0.6772], ["H", "2i", 0.2099, 0.8393, 0.4506], ["H", "2i", 0.3465, 0.056, 0.7774], ["H", "2i", 0.4028, 0.5999, 0.3075], ["H", "2i", 0.4296, 0.7931, 0.0544], ["O", "2i", 0.1065, 0.3449, 0.3896], ["O", "2i", 0.2125, 0.0347, 0.5431], ["O", "2i", 0.2122, 0.7322, 0.4044], ["O", "2i", 0.3539, 0.2715, 0.5163], ["O", "2i", 0.401, 0.1126, 0.3009], ["N", "2i", 0.2403, 0.1, 0.8693], ["N", "2i", 0.2548, 1.0033, 1.0132], ["N", "2i", 0.4627, 0.3433, 0.9198], ["N", "2i", 0.479, 0.4535, 0.7802], ["Cl", "2i", 0.2703, 0.1911, 0.4377]], "relaxed_in": "r²SCAN+rVV10", "starting_structure": "a measured one from the Crystallography Open Database"}, "values": {"filled_shells": {"C 2p": {"electrons_per_atom": 2.8, "centre_eV": -5.46, "lower_mark_eV": -10.4, "upper_mark_eV": -1.2}, "H 1s": {"electrons_per_atom": 0.5, "centre_eV": -7.96, "lower_mark_eV": -11.1, "upper_mark_eV": -5.1}, "O 2p": {"electrons_per_atom": 4.7, "centre_eV": -4.47, "lower_mark_eV": -8.9, "upper_mark_eV": -2.0}, "N 2p": {"electrons_per_atom": 3.3, "centre_eV": -6.16, "lower_mark_eV": -11.0, "upper_mark_eV": -1.7}, "Cl 3p": {"electrons_per_atom": 1.4, "centre_eV": -8.93, "lower_mark_eV": -9.4, "upper_mark_eV": -7.1}}, "shares_within_0.3_eV_of_the_valence_band_top_percent": {"C 2p": 75, "N 2p": 24, "the rest": 1}, "shares_within_0.3_eV_of_the_conduction_band_bottom_percent": {"C 2p": 48, "N 2p": 45, "the rest": 7}, "shares_of_the_highest_filled_state_percent": {"C 2p": 76, "N 2p": 23, "the rest": 1}, "shares_of_the_lowest_empty_state_percent": {"C 2p": 46, "N 2p": 44, "H 1s": 1, "the rest": 8}}, "ground_state": {"method": "r²SCAN+rVV10", "program": "our DFT code", "energy_above_hull_meV_per_atom": 537, "magnetic_order": "none"}, "notes_on_the_results": {"notes": ["What a shell has below the lowest energy that is counted, as in the 2s bands of N, O and F, is left out, so its count can be short. That limit may run through a band here, so the marks and centres of C 2p, H 1s and N 2p may depend on it.", "The remaining notes are on the crystal's structure and ground state.", "The crystal's relaxation moved far from the starting structure.", "Its volume ends 7% smaller and its cell's c ends 8% shorter than in the measured structure from which it began. The calculation leaves out thermal and zero-point expansion."]}, "run_times": {"this_property": ["Our DFT code, r²SCAN+rVV10 single point with density of states (50 atoms, 48 k-points, 448-point k-mesh for the density of states): 1.7 min on 16 vCPUs (AMD EPYC)."]}}